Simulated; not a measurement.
{"fragment": "CHCO", "formula": "C2HO", "face": "W(110)", "about": "Part of a network of reactions for the thermal atomic layer deposition of W on itself. The slab was cut from the crystal at rev-vdW-DF2's lattice (a = 3.172 Å), and is 6.7 Å thick, with its lowest 50% of atoms held. In rev-vdW-DF2's tests of this slab with Cl, CO and an adatom, a finer k-mesh than the energies' moved an energy of adsorption by up to 0.04 eV (2.1%), a wider cell (where the site was the same) by 0.010 eV (0.5%), and more held layers by 0.02 eV (0.8%), where the percentages are of those energies' mean size.", "method": "Plane-wave PAW DFT. rev-vdW-DF2 made the structures and vibrations, from starts that learned potentials proposed, and r²SCAN+rVV10, optB88-vdW and RPBE are single points on those structures. optB88-vdW is close kin to rev-vdW-DF2, so their agreement shows little, and RPBE has no dispersion, so it binds large fragments too weakly. A star marks what is adsorbed. Each fragment is alone in its cell on a clean face, where a film that grows is crowded and rough. Energies are electronic, with no zero-point energy unless they say so. The slab is W64, with its lowest 32 atoms held, in a cell of 1.14 nm² by 22.5 Å, with a dipole correction. Its k-mesh is 3×3 for structures and 3×3 for energies, which are extrapolated from a Gaussian smearing of 0.2 eV. Each energy had a search for lower electronic states. rev-vdW-DF2's also tested for a magnet, and the other methods have spin only where it found one. Free molecules and solids were relaxed in rev-vdW-DF2 too, in cells and meshes of their own, and each method has one cutoff for them and the slab. Atoms count as bonded within 1.22 times the sum of their covalent radii plus 0.1 Å, and hollows of different stacking aren't told apart. Wavenumbers are with the slab held still, so by the reduced mass the stretch of a bond to one of its atoms is too low, by up to about half where that atom is much the lighter.", "search": "The learned potential PET-MAD relaxed 112 starts, which were made by docking it at random sites. It then tried 64 changes to the lowest. Another learned potential relaxed 144 more starts. DFT relaxed 2 of the proposed structures.", "known_errors": ["Against 9 binding energies of H, O and small molecules on Ru, Rh and Ir, derived from measurements, the mean absolute error was 0.33 eV (29% of the mean size) in rev-vdW-DF2, 0.49 (43%) in r²SCAN+rVV10, 0.33 (29%) in optB88-vdW and 0.29 (25%) in RPBE. In rev-vdW-DF2, all of them were too strong. RPBE's error is mostly that of NH₃ and two alkanes, which it binds too weakly or not at all. In rev-vdW-DF2, 7 differences between them of over 0.2 eV (0.61 on average) were 25% off, and 100% had the right sign. So rev-vdW-DF2 missed our pass mark (0.2 eV and 25%, with differences under 50% off and 85% right in sign). Trends between faces are barely tested. No measured case had a halogen, a precursor or a large ligand, or was on Mo or a compound.", "A random 75 early fragments were searched again, about three times as hard and from another seed. In rev-vdW-DF2 that found a state over 0.1 eV lower (3% of a mean formation energy) in 6 of them, by at most 0.8 eV. The larger ones among them had had about 50 to 65 starts on PET-MAD, where later ones have 112."], "first_starts_that_became_something_else_on_PET-MAD": {"CHC* + O*": 8, "CH* + CO*": 6}, "formation_energy_eV": {"reaction": "2 CH4(g) + H2O(g) → CHCO* + 4.5 H2(g)", "rev-vdW-DF2": 0.89, "r²SCAN+rVV10": 0.99, "optB88-vdW": 0.95, "RPBE": 1.8, "range": "0.91 eV, 79% of their mean size (0.10 eV without RPBE)", "signs": "agree"}, "in_rev-vdW-DF2": {"bonded": "C to 3 W (×2); O to 1 W", "bonds_to_the_slab_Å": {"C1–W(s)": [2.18, 2.37, 2.38], "C3–W(s)": [2.11, 2.31, 2.31], "O4–W(s)": [2.17]}, "own_bonds_Å": {"C1–H2": 1.1, "C1–C3": 1.42, "C3–O4": 1.3}, "bader_charge_e": -1.46, "bader_charges_e": {"C1": -0.61, "H2": 0.09, "C3": 0.1, "O4": -1.03}, "work_function_eV": {"clean": 5.02, "with_it": 5.04}, "d_band_centre_of_the_bonded_atoms_when_clean_eV": 0.0, "largest_move_of_a_slab_atom_Å": 0.14, "wavenumbers_cm-1": "185 265 275 293 323 435 609 784 940 1048 1404 2963", "poses_and_their_eV_above_it_on_the_structures_mesh": [["C to 3 W (×2); O to 1 W", 0.0], ["C to 3 W (×2); O to 1 W", 0.44]], "structure_Å": "C1 0.00 0.00 1.60; H2 -0.36 0.25 2.61; C3 1.15 -0.81 1.49; O4 2.03 -1.43 2.22; W(s) 1.51 0.94 0.02; W(s) -0.38 -1.73 0.02; W(s) -1.26 0.89 0.06; W(s) 2.47 -1.74 0.12"}, "run_times": ["a search for a fragment's poses with the learned potential PET-MAD (68 atoms): 401 s on 16 vCPUs (Intel Xeon).", "relaxations with a learned potential, and not DFT (68 atoms): 10 s on one shared H100.", "rev-vdW-DF2 relaxation of a slab, 3 runs (64 to 68 atoms): 78 to 127 s each on 16 vCPUs (AMD EPYC, Intel Xeon).", "rev-vdW-DF2 single point on a slab, with a search for lower electronic states, 3 runs (64 to 68 atoms): 35 to 344 s each on 16 vCPUs (AMD EPYC).", "r²SCAN+rVV10 single point on a slab, with a search for lower electronic states, 2 runs (64 to 68 atoms): 196 to 537 s each on 16 vCPUs (Intel Xeon).", "optB88-vdW single point on a slab, with a search for lower electronic states, 2 runs (64 to 68 atoms): 59 to 75 s each on 16 vCPUs (AMD EPYC).", "RPBE single point on a slab, with a search for lower electronic states, 2 runs (64 to 68 atoms): 36 to 39 s each on 16 vCPUs (AMD EPYC).", "rev-vdW-DF2 force constants of an adsorbate by finite differences in the DFT code (68 atoms): 893 s on 16 vCPUs (Intel Xeon)."]}